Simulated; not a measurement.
{"property": "migration barrier of a dopant or an impurity", "host": "TiSi2", "host_structure": "C54", "guest": "O", "defect": "interstitial O", "definition": "The highest point of the lowest path that was found on which the guest can travel without end in at least one direction, counted from the defect's lowest form (a form is a relaxed local minimum). As for diffusion in equilibrium, the path needn't pass through that form, though a guest that starts there has to get out of it first. The guest may take a host atom's site while that atom stays beside it (within 3.3 Å for the lowest form, unless the path has a lower one, and about 4.7 Å on the way). It leaves out the energy to form the defect, and any trapping at others.", "method": "Plane-wave PAW DFT in our DFT code, on the host's r²SCAN lattice, with the supercell fixed and all atoms free. Forms were relaxed from many starts and joined by climbing-image elastic bands, in r²SCAN at 420 eV, in 96 sites with 2×2×2 k-points. In all it took 46 relaxations and 54 bands in r²SCAN. r²SCAN's barrier is from single points on the deciding structures, at 520 eV with 4×4×4 k-points. It has no spin polarisation. There is no zero-point, thermal, spin–orbit or added dispersion term.", "known_errors": "r²SCAN missed 13 measured barriers of H, C, N and O in elemental metals by 0.18 eV on average (at worst 0.60 too high). No compound was checked. The search can miss a lower form or path. A second one, with other random starts and twice the effort, moved 3 of 97 barriers by over 0.1 eV. VASP, on the same structures, came within 0.02 eV of 18 r²SCAN barriers of closed-shell defects in hosts with a gap, on average, and 0.11 at worst.", "migration_barrier_eV": {"r2SCAN": 0.48}, "r2SCAN_barrier_is_for_travel": "along [1 0 0]", "directions": {"about": "These are r²SCAN's as relaxed, and those by extent count from form A. Directions and planes are in the conventional cell, and stand for their equivalents, which together may span more dimensions than one path does. All but the lowest had a lighter search, and so are upper bounds.", "r2SCAN_barriers_by_extent_of_travel_eV": {"along [1 0 0]": 0.45, "in all three dimensions": 0.52}}, "path": {"about": "Structures and energies here are r²SCAN's as relaxed, before the final single points, and energies count from form A. A letter stands for all of a form's copies by symmetry, and a hop may be taken either way. Up to five of the lowest forms are listed, with those on the path. Other atoms than those named may lie well off their sites.", "forms": {"A": {"r2SCAN_energy_eV": 0.0, "is": "O between the sites. Nearest to the guest are 2 Si at 1.75 to 1.76 Å and 1 Ti at 1.94 Å."}, "B": {"r2SCAN_energy_eV": 0.05, "is": "O between the sites. Nearest to the guest are 2 Si at 1.68 Å."}, "C": {"r2SCAN_energy_eV": 0.14, "is": "O between the sites. Nearest to the guest are 2 Si at 1.77 to 1.79 Å and 2 Ti at 1.98 to 1.99 Å."}, "D": {"r2SCAN_energy_eV": 0.15, "is": "O between the sites. Nearest to the guest are 1 Si at 1.64 Å and 2 Ti at 1.87 to 2.02 Å."}, "E": {"r2SCAN_energy_eV": 0.23, "is": "O between the sites. Nearest to the guest are 2 Si at 1.74 to 1.91 Å and 2 Ti at 1.92 to 2.05 Å."}, "F": {"r2SCAN_energy_eV": 0.35, "is": "O between the sites. Nearest to the guest are 1 Si at 1.65 Å and 1 Ti at 1.86 Å."}}, "hops": [{"hop": 1, "between": ["C", "A"], "largest_moves": "O by 0.6 Å and Si by 0.6 Å", "r2SCAN_energies_along_it_eV": [0.14, 0.15, 0.12, 0.05, 0.0]}, {"hop": 2, "between": ["C", "F"], "largest_moves": "O by 1.0 Å", "r2SCAN_energies_along_it_eV": [0.14, 0.16, 0.33, 0.45, 0.35], "is_the_highest": true}], "a_sequence_of_hops_that_repeats": [1, 2, 2, 1], "at_the_highest_saddle": "Nearest to the guest are 1 Si at 1.66 Å and 2 Ti at 1.88 to 2.04 Å."}, "r2SCAN_as_relaxed_by_sites_in_the_supercell_eV": {"96": 0.45}, "structures": {"about": "The cells are the host's r²SCAN ones. The atoms are those within 4.5 Å of the guest, in Å from it, as r²SCAN relaxed them. The saddle needn't lie beside the lowest form.", "space_group": "Fddd (70)", "conventional_cell_ang": [[4.78, 0.0, 0.0], [0.0, 8.231, 0.0], [0.0, 0.0, 8.519]], "supercell_ang": [[0.0, 8.231, -8.519], [0.0, -8.231, -8.519], [-9.56, 8.231, 0.0]], "lowest_form": ["O 0.00 0.00 0.00", "Si -1.33 0.99 -0.56", "Si 1.35 -0.99 -0.55", "Ti 0.01 -0.01 1.94", "Ti 1.17 2.00 -0.36", "Ti -1.15 -2.02 -0.36", "Si 0.03 1.36 -2.59", "Si -0.01 -1.37 -2.59", "Si -2.39 1.33 1.78", "Si -2.39 -1.34 1.79", "Si 2.41 -1.34 1.78", "Si 2.41 1.32 1.79", "Si 0.00 2.80 1.79", "Si 0.02 -2.81 1.79", "Ti -2.39 -0.01 -2.54", "Ti 2.41 0.00 -2.54", "Si -3.55 -0.70 -0.36", "Si -1.19 3.43 -0.34", "Si 3.57 0.69 -0.36", "Si 1.21 -3.44 -0.34", "Ti -3.60 2.08 -0.35", "Ti 3.62 -2.09 -0.35", "Si -1.21 -0.75 3.97", "Si 1.24 0.73 3.97", "Si -2.38 -2.79 -2.48", "Si 2.40 2.78 -2.48", "Si -2.39 2.78 -2.51", "Si 2.41 -2.80 -2.50"], "highest_saddle": ["O 0.00 0.00 0.00", "Si 0.31 -1.59 0.33", "Ti 0.30 1.84 0.24", "Ti -0.87 -0.31 -1.82", "Si -2.32 0.38 0.25", "Si 1.58 1.10 -1.93", "Si -0.94 1.04 2.44", "Ti 1.47 -0.34 2.38", "Si 2.78 0.41 0.29", "Si 1.56 -1.70 -1.92", "Si -0.94 -1.65 2.44", "Ti -2.12 -2.44 0.28", "Si -0.92 2.49 -1.88", "Ti 2.68 -2.39 0.26", "Si -0.88 -3.09 -1.85", "Si 1.49 2.45 2.39", "Si -2.13 3.07 0.27", "Si -3.32 1.06 -1.89", "Si 0.28 -3.98 0.24", "Si 0.30 0.40 -3.99", "Ti -3.29 -0.34 2.41", "Si 2.71 3.09 0.25", "Si -3.29 -1.67 -1.86", "Si 1.48 -3.14 2.41", "Ti 3.87 -0.32 -1.87", "Ti 1.49 3.81 -1.86"]}, "warnings_in_any_run_including_those_set_aside": {"cutoff_below_recommended": "The cutoff of 420 eV is below the recommended 500 eV.", "neb_end_point": "The last end point is at least 0.032 eV higher than another geometry on the same side of the energy maximum, so the barrier from this end point is underestimated."}, "run_times": ["a stretch of the search, which is many r²SCAN relaxations and elastic bands, in our DFT code, 4 runs (97 atoms): 967 to 6,493 s each on 16 vCPUs (AMD EPYC).", "r²SCAN single point, at the higher cutoff and on the finer mesh, in our DFT code, 8 runs (97 atoms): 126 to 160 s each on 16 vCPUs (AMD EPYC)."]}